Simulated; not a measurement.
{"formula": "SrYPd4", "space_group": "F-43m", "property": "optical response and colour of a metal", "method": {"name": "r²SCAN", "program": "dft", "known_error": "In our tests on 21 metals, its reflectance near 633 nm missed the measured one by 4 percentage points in the median, but by 19 to 28 in copper, TiN and AuAl₂, and in an earlier test by 38 in VN."}, "notes": ["The spectrum is that of independent particles, without local fields or spin–orbit coupling. The free electrons' damping isn't calculated, but taken as 0.1 eV. The transitions between bands are smeared by 0.1 eV, and their lifetimes, which would smooth peaks and dips, are left out.", "A reflectance is a flat surface's at normal incidence, and the colour is that of its mirror reflection in daylight. They and ε are means over polarisations. The film is free-standing and has that mean ε, and the sunlight is AM1.5G. The sphere is far smaller than the wavelength, and a value for a range is a mean over photon energy. The dip is the lowest clear local minimum from 390 to 750 nm, and its place is only rough.", "The lowest plasmon is taken as the first energy at which ε₁ rises through zero with an ε₂ under 2, or under 5 if that zero is sharp. The strongest peak of energy loss can lie far higher. Over 8 eV ε₁ often grazes zero, so the plasmon can be many eV wide, and another zero could have counted. Its energy hasn't been tested against measurement."], "values": {"unscreened_plasma_energy_of_free_electrons_eV": 3.86, "lowest_plasmon_eV": 8.37, "interband_onset_eV": null, "reflectance_percent": {"450 nm": 51, "550 nm": 50, "633 nm": 61, "650 nm": 62}, "permittivity_at_633_nm": {"ε1": -7.2, "ε2": 17}, "dip_in_reflectance": {"wavelength_nm": 540, "reflectance_percent": 50}, "interband_ε2": {"0.5 eV": 31, "0.75 eV": 40, "1 eV": 44, "1.25 eV": 22, "1.5 eV": 30, "2 eV": 15, "3 eV": 13, "5 eV": 5.5}, "plasmonic_quality_−ε1/ε2_at_633_nm": 0.42, "colour_CIELAB": {"L*": 78, "a*": 3, "b*": 1, "C*": 4}, "sunlight_absorbed_by_an_opaque_piece_percent": 41, "daylight_through_a_10_nm_film_percent": 28, "absorption_of_a_small_sphere_in_water_um2_per_um3": {"400 to 700 nm": 17, "700 to 1350 nm": 4.8}, "mean_interband_ε2_from_800_to_2500_nm": 33}, "structure": {"cell": {"a": 7.751}, "sites": [["Sr", "4a", 0, 0, 0], ["Y", "4c", 0.25, 0.25, 0.25], ["Pd", "16e", 0.6246, 0.6246, 0.6246]], "relaxed_in": "r²SCAN", "starting_structure": "a calculated one from the Alexandria database"}, "ground_state": {"method": "r²SCAN", "program": "dft", "energy_above_hull_meV_per_atom": 98, "magnetic_order": "none"}, "notes_on_the_results": {"notes": ["The mean ε₁ first rises through zero at 0.67 eV, but with an ε₂ of 46 that is too damped to count as a plasmon. The lowest zero that is sharp, or has little loss, is the plasmon at 8.37 eV.", "Up to 8 eV, the mean ε₂ of the transitions between bands has local peaks of 40 at 0.9 eV and 31 at 1.6 eV. It is already over 1 at 0.3 eV, the lowest energy that is looked at, so no onset is given. A clear window, in which it stays under 1 just above the plasmon, is looked for only where the plasmon lies under 5 eV.", "The absorption of a small sphere of it in water has no strong, clear peak between 0.5 and 5 eV, but rises to 90 μm² per μm³ by 5 eV. The sphere's plasmon needs ε₁ near −3.5 and a small ε₂."]}, "run_times": {"this_property": ["r²SCAN single point with independent-particle optics (6 atoms, 8×8×8 k-mesh, 112 bands, k·p interpolation between the k-points): 29 s on 4 vCPUs (AMD EPYC)."]}}